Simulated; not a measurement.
{"formula": "MgCd7O8", "space_group": "P3m1", "property": "point defect", "of": {"defect": "Mg vacancy"}, "method": {"name": "r²SCAN supercell at one k-point, searched from several starting structures in PBEsol, corrected for its size, and set against HSE06's band edges", "program": "VASP 6.6.1, with our DFT code for the band edges and the permittivity, and pydefect 0.10.1 for the correction", "known_error": "This sort of defect wasn't checked systematically, but donors' levels deeper than 0.1 eV were 0.4 eV from measured ones on average, and anion vacancies' 0.6 eV, and localised holes were up to 0.8 eV too deep; formation energies were 0.5 eV off for Schottky and Frenkel pairs, nearly all in halides, and a like calculation of neutral oxygen vacancies was 0.8 eV off."}, "notes": ["Charges from +4 to −2 were calculated, in a supercell of 96 atoms whose images lie 11.2 Å apart. There, at one mean-value k-point, away from Γ, VASP relaxed 42 defect structures with PBEsol, and then, with r²SCAN, the best at each charge that the defect held. A relaxation stops, often at its first step in the second functional, once it is predicted to gain under 4 meV more in the first or 8 meV in the second, and that gain is counted. One that runs out of steps may have up to 50 meV left. The size correction (after Kumagai and Oba) uses a static permittivity of 9.7 to 11.0 by axis, from our DFT code's perturbation theory with r²SCAN. That functional gives this crystal a direct gap of only 0.51 eV, so the permittivity is a rough one, from a coarse k-mesh that avoids the points of high symmetry.", "The remaining notes are on the crystal's structure and ground state.", "The gap of an oxide of Zn, Cd, In or tetravalent Sn in r²SCAN is often half the real one."], "caution": "Some of these results are doubtful; see the notes after them.", "structure": {"cell": {"a": 7.184, "c": 5.597}, "sites": [["Mg", "1a", 0, 0, 0], ["Cd", "1b", "1/3", "2/3", 0.4919], ["Cd", "3d", 0.5026, 0.4974, 0.9916], ["Cd", "3d", 0.8376, 0.1624, 0.498], ["O", "1a", 0, 0, 0.3512], ["O", "1b", "1/3", "2/3", 0.8873], ["O", "3d", 0.5019, 0.4981, 0.3877], ["O", "3d", 0.8464, 0.1536, 0.8947]], "relaxed_in": "r²SCAN", "starting_structure": "a calculated one, made by putting other elements into a structure from the Materials Project or the Crystallography Open Database and relaxing it with the learned potential PET-OMat"}, "values": {"host_band_gap_eV": 1.46, "stable_charges": [3, 2, 0, -1, -2], "further_charges_may_be_stable": true, "transition_levels": [{"charges": "+3/+2", "above_valence_band_eV": 0.06, "below_conduction_band_eV": 1.4}, {"charges": "+2/0", "above_valence_band_eV": 0.76, "below_conduction_band_eV": 0.7}, {"charges": "0/-1", "above_valence_band_eV": null, "below_conduction_band_eV": null}, {"charges": "-1/-2", "above_valence_band_eV": 1.12, "below_conduction_band_eV": 0.34, "kind": "hole localised at the defect"}], "formation_energy_with_fermi_level_at_valence_band_top_eV": {"+4": 3.39, "+3": 3.02, "+2": 3.08, "+1": 3.85, "0": 4.61, "-1": 5.4, "-2": 6.52}, "formation_energy_with_fermi_level_in_mid_gap_eV": 4.54, "growth_for_these_energies": {"favours_the_defect": "most", "chemical_potentials_from_elements_at_0_K_eV": {"Mg": -4.85}, "in_equilibrium_with": ["the phases into which the crystal would decompose, in its place", "O₂ gas at 1000 K and 1 bar", "solid MgO from the Materials Project"]}, "opposite_growth": {"chemical_potentials_from_elements_at_0_K_eV": {"Mg": -3.43}, "in_equilibrium_with": ["the phases into which the crystal would decompose, in its place", "elemental Cd", "solid CdO from the Materials Project", "solid MgO from the Materials Project"], "adds_to_formation_energy_eV": 1.41}, "unpaired_electrons": {"+3": 1, "+2": 0, "0": 0, "-1": 1, "-2": 0}}, "ground_state": {"method": "r²SCAN", "program": "our DFT code", "energy_above_hull_meV_per_atom": 89, "magnetic_order": "none"}, "notes_on_the_results": {"notes": ["Aligned by the mean electrostatic potential, HSE06's valence-band top lies 0.67 eV below r²SCAN's, and its conduction-band bottom 0.30 eV above r²SCAN's, whose gap is 0.49 eV with the supercell's settings. Unless it is said below, a deep level stays put while those edges move, so its depth changes by that edge's shift.", "The level (+2/0) takes more than one electron at once, but there the charge +1 lies 0.00 eV higher, so near that a negative U isn't shown. The level (0/−1) isn't settled, since if the localised hole comes out too deep, it comes out too near the valence band. The crossing (0/−2) doesn't depend on that, and lies 0.96 eV above the valence-band top. At the level (−1/−2) the hole is localised on a single O (one with 3 Cd neighbours). Its energy is taken from the orbital that it empties, in the distorted cell with that orbital filled, since r²SCAN would spread it out, and moves with the valence-band top from r²SCAN to HSE06.", "At a charge of −2, its 4 nearest O (at first 1.97 to 2.00 Å away) move by 0.3 to 0.5 Å outwards. At a charge of 0, one O atom nearby moves 1.1 Å, and then has 1 O at 1.51 Å, while one other O atom moves 0.7 Å. At a charge of +2, one O atom nearby moves 2.0 Å, into the empty site, and then has 2 O at 1.47 Å. At a charge of +3, with one unpaired electron and 64% of the atoms' spin on two O, one O atom nearby moves 2.2 Å, into the empty site, and then has 2 O at 1.41 to 1.45 Å. At a charge of −1 the defect has the localised hole. 73% of its orbital is on one O. The O's 3 bonds to Cd, of 2.11 Å, lengthen by 0.07 Å.", "At a charge of +4 it or the atoms near it can rearrange, but the best such structure that was found misses being stable by 0.37 eV where it comes nearest: one O atom nearby moves 2.2 Å, into the empty site, and then has 2 O at 1.38 to 1.49 Å, while one other O atom moves 1.8 Å, and 4 atoms have between them formed 3 O–O bonds of 1.38 to 1.52 Å.", "These energies put the crystal 89 meV per atom above its competing phases of other formulas, so it is taken as level with them, which narrows the chemical potentials' range or fixes them.", "At a charge of 0 the defect can capture a hole from the valence-band top, which frees 0.76 eV. Its luminescence isn't settled, since with the atoms held the charge of +1 didn't stay on the defect, so these numbers are only for information. The atoms then move, by 16.6 amu^½ Å in mass-weighted distance, and give 0.35 eV to phonons, so the emission peaks at 0.41 eV. Of that relaxation, 0.07 eV is the correction for the cell's size, mostly for the ions' polarisation beyond it. The motion and its forces are only those within the cell. By the forces that set off that motion, the phonons' mean energy is 17 meV, and so the Huang–Rhys factor is 20. That makes the band 0.18 eV wide at half its height in the cold, and 0.32 eV at 300 K. The two states' parabolas cross 0.12 eV up, which is the classical barrier to capture without light. Any error in HSE06's gap passes into these energies. This capture is at the level (+1/0), 0.76 eV above the valence-band top and 0.70 eV below the conduction-band bottom. That isn't among the levels above, since the state at a charge of +1 misses being stable by 0.00 eV where it comes nearest. In that state, with one unpaired electron and 88% of the atoms' spin on two O, one O atom nearby moves 1.8 Å, into the empty site, and then has 1 O at 1.37 Å.", "At a charge of 0 or above, the vacancy's holes can bond the anions around it in many ways. So further starting structures brought those anions together, or moved one towards the empty site. The most promising new structures, if any, were also relaxed in r²SCAN, and count where it finds them clearly lower. A still lower one isn't ruled out. That near the valence-band top, and at so high a charge, (+3/+2) may not lie in the gap at all, given the error of the correction for the cell's size.", "These numbers aren't settled, and are only for information. Counted from the valence-band top, the runs put the level (0/−1) at 0.80 eV.", "O₂ is taken as no richer than at 1000 K and 1 bar, and all else is at 0 K. No growth is in equilibrium with so unstable a crystal. Its own atoms' chemical potentials are on average 0.09 eV higher than those that are used, and one element's may be many times that, which would shift the formation energies, but not the levels.", "The size correction reaches 2.2 eV, so the energy at a charge of +4 is less sure. The level (+3/+2) lies inside r²SCAN's own valence band, and would leave the gap if it moved with that edge to HSE06's. The charge −1 is stable by only 0.16 eV, which is within this method's error, so it may not be stable at all. Only the nearest neighbours are listed, so longer bonds may be left out."]}, "run_times": {"this_property": ["Our DFT code, r²SCAN single point (16 atoms, 48 k-points): 10 s on 4 vCPUs (Intel Xeon).", "Our DFT code, HSE06 single point (16 atoms, 80 k-points): 66 s on 16 vCPUs (AMD EPYC).", "Our DFT code, r²SCAN single point with band energies (16 atoms, 96 k-points, bands at 4 k-points): 20 s on 4 vCPUs (AMD EPYC).", "Our DFT code, r²SCAN DFPT permittivity and Born charges with their ground state (16 atoms, 36 k-points): 3.5 min on 16 vCPUs (AMD EPYC).", "Our DFT code, r²SCAN DFPT Γ-point phonons with their ground state (16 atoms, 36 k-points): 27 min on 16 vCPUs (AMD EPYC).", "pydefect, finite-size charge corrections, 50 runs: 2 to 5 s each on 4 vCPUs, summing to 2.1 min.", "Its runs, timed or not, include those on the perfect crystal, and any on an element, but not those behind its hull of competing phases."]}}